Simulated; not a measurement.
{"formula": "FeSbO2At", "space_group": "P2_1/m", "property": "magnetic ordering temperature, exchange couplings and magnons", "method": {"name": "r²SCAN+rVV10 fit to collinear orders' energies, with a classical Monte Carlo", "program": "The DFT code and UppASD 6.0.2", "known_error": "On insulators in our tests, it came within a quarter of the measured ordering temperature for 8 of 17, and was mostly too high."}, "notes": ["The couplings are from the energies of collinear orders, with the relaxed crystal held. 13 runs were made, in cells of up to 20 atoms. The k-meshes have 48 to 90 points.", "The Curie–Weiss temperature is much rougher than an ordering temperature, and can have the wrong sign where couplings compete.", "A coupling's neighbours are the number of such pairs that an atom of its first site has, on average.", "With the same couplings, quantum spins S would have mean-field and Curie–Weiss temperatures (S + 1)/S times as large as these classical ones.", "For Cr, Mn, Fe and Ni, r²SCAN's couplings are about 1.2 to 2.2 times too strong (judging by Alaei et al., arXiv:2504.15764). Classical spins order too low, which partly hides that in the temperature.", "The values leave out spin–orbit coupling.", "The remaining notes are on the crystal's structure and ground state.", "Nearly all the compounds of At from which the hull is built are copies of like elements' compounds, so a missing competing phase is likelier than usual.", "Spin–orbit coupling, left out unless a result names it, is strong in At. In our r²SCAN tests it raised four astatides' formation energies by 0.2 eV per At atom, lowered KAtF₄'s by as much, and narrowed the astatides' gaps by up to 0.9 eV.", "Without a U, the gap in r²SCAN+rVV10 of a compound with moments on an open d shell can be several times too narrow.", "r²SCAN+rVV10 can choose the wrong magnetic order, or give one to a crystal that really has none."], "caution": "Some of these results are doubtful; see the notes after them.", "structure": {"cell": {"a": 6.84, "b": 4.148, "c": 7.73, "beta": 99.5}, "sites": [["Fe", "2e", 0.1326, 0.25, 0.0717], ["Sb", "2e", 0.6374, 0.25, 0.1533], ["O", "2e", 0.3947, 0.25, 0.9499], ["O", "2e", 0.8395, 0.25, -0.007], ["At", "2e", 0.2308, 0.25, 0.4176]], "relaxed_in": "r²SCAN+rVV10", "starting_structure": "a guess, made by putting other elements into another crystal's structure, with its cell estimated from like compounds, by learned potentials and a fit to DFT's volumes"}, "values": {"neel_temperature_K": null, "mean_field_temperature_K": 334, "curie_weiss_temperature_K": 325, "model_keeps_the_order": true, "magnon_bandwidth_meV": 71, "fastest_magnon_speed_km_per_s": 2.0, "mean_spins_with_what_they_induce_μB": {"Fe": 4.0}, "chief_couplings": [{"pair": "Fe–Fe", "distance_Å": 2.86, "neighbours": 2, "spins": "parallel", "J_meV": 35.0}, {"pair": "Fe–Fe", "distance_Å": 4.15, "neighbours": 2, "spins": "parallel", "J_meV": 7.6}, {"pair": "Fe–Fe", "distance_Å": 7.44, "neighbours": 2, "spins": "opposed", "J_meV": -0.6}]}, "ground_state": {"method": "r²SCAN+rVV10", "program": "dft", "energy_above_hull_meV_per_atom": 201, "magnetic_order": "antiferromagnetic"}, "notes_on_the_results": {"notes": ["They are fitted to E = −Σ J e·e over pairs of unit vectors, so a positive J favours parallel spins. There are 5 couplings, out to 7.4 Å, which take in those of longer bonds. Of the couplings, 2 are too small to tell from none, and taken as none. The fit has no separate term for one bond within that reach, at 6.52 Å, so its coupling is either missing or taken in by others. The fit misses the energies by 0.87 meV per spin, where those energies span 73 meV per spin. So large a misfit could hide weak couplings that matter, so the results are rough.", "All of one atom's couplings add up to: Fe +86.4 meV. In such a sum each counts as positive where it favours this order. In the model, parallel spins lie 1.1 meV per spin above this order, with the structure held.", "In the model this order is stable against every small turn, so no spiral, canting or other order lies lower.", "In a classical Monte Carlo (UppASD) it orders at 45 K, against 334 K in mean field. Its couplings of over a twentieth of the strongest join the spins only into chains. The Monte Carlo's figure then rests on what little holds the order together, and on the shape of the sample that was simulated, so it isn't given as a value. Whether and where the real crystal orders would also depend on quantum fluctuations and on the anisotropy, which is left out.", "The magnons are from linear spin-wave theory without anisotropy. The long waves' speed in the slowest direction couldn't be settled.", "The remaining notes are on the crystal's structure and ground state.", "The ground state's band edges weren't searched for again with spin–orbit coupling, so its gap with that may be too wide."]}, "run_times": {"this_property": ["r²SCAN+rVV10 single point, 13 runs (spin-polarised): from 22 s (10 atoms, 90 k-points) to 71 s (20 atoms, 48 k-points) on 16 vCPUs (Intel Xeon), summing to 10 min.", "UppASD, classical Heisenberg Monte Carlo temperature scan with the model's ground state and spin waves (4 spins and 12 couplings per cell, supercells of some thousands of spins): 18 s on 16 vCPUs (AMD EPYC).", "Together these used 2.8 vCPU-hours."]}}